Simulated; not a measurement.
{"formula": "Ba2Zn2Bi2O", "space_group": "P6_3/mmc", "property": "refractive index and optical absorption", "method": {"name": "r²SCAN+rVV10 by independent particles, moved to HSE06's gap, without excitons, local fields, phonons or spin–orbit coupling", "program": "dft"}, "notes": ["The remaining notes are on the crystal's structure and ground state.", "Without spin–orbit coupling, the gap in r²SCAN+rVV10 of a compound of Pb, Bi or Po can be far wider than the real one, as it is in PbTe and Bi₂Te₃."], "caution": "Some of these results are doubtful; see the notes after them.", "values": {"refractive_index_at_589_nm": null, "onset_of_direct_absorption_at_1_per_μm_eV": null}, "structure": {"cell": {"a": 4.666, "c": 20.284}, "sites": [["Ba", "2a", 0, 0, 0], ["Ba", "2b", 0, 0, 0.25], ["Zn", "4f", "1/3", "2/3", 0.1515], ["Bi", "4f", "1/3", "2/3", 0.6126], ["O", "2c", "1/3", "2/3", 0.25]], "relaxed_in": "r²SCAN+rVV10", "starting_structure": "a guess, made by putting other elements into another crystal's structure, and relaxing or resizing it with learned potentials"}, "ground_state": {"method": "r²SCAN+rVV10", "program": "dft", "energy_above_hull_meV_per_atom": 0, "magnetic_order": "none"}, "notes_on_the_results": {"notes": ["The unshifted direct gap is under 0.15 eV. The dipoles grow as one over that gap, and a shift doesn't shrink them, so the absorption near the edge can be far too high. So none of the figures in these notes is given as a value.", "Optical spectrum by independent particles, in the DFT code with r²SCAN+rVV10, without excitons, local fields, phonons or spin–orbit coupling. Every transition is moved up by 0.26 eV, which makes the least direct gap 0.36 eV, as in HSE06. That is also its band gap.", "The transition across r²SCAN+rVV10's least direct gap, at Γ, is allowed: its Kane energy 2|p|²/m is 11.92 eV, as a mean over polarisations (18 across c and 0.00 along c). That is summed over the 2 transitions within about 0.03 eV of the lowest.", "Averaged over polarisations, absorption reaches 1 per μm (10⁴ cm⁻¹) at 0.38 eV, which is 0.02 eV above the band gap of 0.36 eV, and 10 per μm at 1.65 eV. At 589 nm (2.10 eV) it is 23 per μm.", "Some polarisation reaches 1 per μm at 0.37 eV, and at 1.33 eV all of them do, a spread of 0.96 eV. By axis, it is first reached at 0.37 eV across c and 1.33 eV along c.", "Up to 7 eV, the mean ε₂ has peaks of 16 at 3.0 eV and 11 at 4.5 eV.", "With the ions held, the mean permittivity is 14.38 in the static limit, for a long-wave index of 3.79 and a birefringence of 1.289. At 589 nm the mean refractive index is 4.53 (5.00 across c and 3.48 along c), with a birefringence of 1.520. That photon's energy lies above the direct gap, so the index there is the real part of a complex one, and can change fast with the wavelength. The mean index doesn't rise from 656 nm to 486, where it is 4.01 and 3.59, so it has no Abbe number.", "Sunlight (AM1.5G) offers 67.6 mA/cm² above the band gap of 0.36 eV, of which a film 500 nm thick on a mirror, with no reflection at its front, absorbs 66.4. With only the radiative loss of a perfect absorber with that gap, the film's efficiency would be 7.4%.", "The shift exceeds the gap that it corrects, so the strength of the absorption near the edge is uncertain. With Bi, spin–orbit coupling could lower the edge by anything from almost nothing to about 1.2 eV, depending on which states form it. If p, d or f levels of Bi form a band edge, spin–orbit coupling mixes them, which can shrink the spread between polarisations."], "on_the_method": {"known_error": "Our tests don't cover a spectrum that fails its checks."}}, "run_times": {"this_property": ["HSE06 single point (14 atoms, 72 k-points): 32 s on 16 vCPUs (AMD EPYC).", "HSE06 single point with band energies (14 atoms, 72 k-points, bands at 3 k-points): 47 s on 16 vCPUs (AMD EPYC).", "r²SCAN+rVV10 single point with independent-particle optics, 2 runs (14 atoms, 300 k-points): 20 s (1 k-point for the optics, 39 empty bands) and 6.2 min (89 empty bands) on 16 vCPUs (AMD EPYC).", "Together these used 2.1 vCPU-hours."]}}